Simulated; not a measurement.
{"formula": "BaYPuO6", "space_group": "P-31c", "property": "orbital make-up of the electronic states", "method": {"name": "r²SCAN+U (U = 1 eV on Pu), with Löwdin's projections of the states", "program": "dft", "known_error": "We haven't tested it with a U on an f shell, and without a U another choice of orbitals often changes a share by 10 to 60% of itself, and typically moves a centre by 0.1 eV, or by 0.3 for an early metal's d and 0.7 for a metal's p."}, "notes": ["The DFT code projects the states on free atoms' orbitals, made orthogonal by Löwdin's method, and our own script averages over energy, so counts and shares are approximate.", "A shell's centre is the mean energy of the middle 80% of its filled states, over all its element's atoms, and its marks are the means around their 10% and 90% points. Its count includes its share of the bonds, so a formally empty shell has one too.", "What a shell has below the lowest energy that is counted, as in the 2s bands of N, O and F, is left out, so its count can be short.", "Energies are from the valence-band top, and states are counted down to −12 eV, or −17 for Ba 5p. A shell may have gaps between its marks, so its centre is a mean and needn't be a level. Weight in a distant band can pull a mark far out, and the centre too.", "The U lowers the filled states of the shell that it acts on and raises the empty ones, so these figures depend on its size.", "In reality the 5f states of Pu are much changed by spin–orbit coupling and by correlation, which are left out, so their figures are only a rough guide.", "The shares of the highest filled and the lowest empty state are means over any states that are degenerate with them. Those within 0.3 eV can differ, since a flatter band nearby can outweigh that state.", "The rest of the states lies in shells that aren't named, such as most elements' outer s, or in no orbital, as between the atoms. Most metals' empty p shells aren't projected on, so their neighbours' counts and shares take in part of that weight.", "The empty d shell of Ba is projected on for the shares, and not for the counts.", "The d shells of Ba, Y and Pu are wide enough to take in part of the neighbours' states, so their weight in the filled states can be too high.", "These states are calculated without spin–orbit coupling, which would split Ba 5p.", "The remaining notes are on the crystal's structure and ground state.", "With spin–orbit coupling a gap in r²SCAN+U is usually too narrow, so it needn't be nearer the real one than the gap without.", "r²SCAN+U can choose the wrong magnetic order, or give one to a crystal that really has none."], "caution": "The crystal's structure or ground state is in some doubt; see the notes after the results.", "structure": {"cell": {"a": 5.799, "c": 10.887}, "sites": [["Ba", "2b", 0, 0, 0], ["Y", "2c", "1/3", "2/3", 0.25], ["Pu", "2d", "2/3", "1/3", 0.25], ["O", "12i", 0.033, 0.3907, 0.6492]], "relaxed_in": "r²SCAN+U (U = 1 eV on Pu)", "starting_structure": "a calculated one from the Alexandria database"}, "values": {"filled_shells": {"Ba 5p": {"electrons_per_atom": 5.9, "centre_eV": -10.2, "lower_mark_eV": -10.3, "upper_mark_eV": -9.6}, "Y 4d": {"electrons_per_atom": 1.1, "centre_eV": -2.16, "lower_mark_eV": -3.3, "upper_mark_eV": -0.6}, "Pu 6d": {"electrons_per_atom": 1.6, "centre_eV": -3.04, "lower_mark_eV": -3.4, "upper_mark_eV": -2.3}, "Pu 5f": {"electrons_per_atom": 4.7, "centre_eV": -1.74, "lower_mark_eV": -2.7, "upper_mark_eV": -0.6}, "O 2p": {"electrons_per_atom": 4.7, "centre_eV": -1.83, "lower_mark_eV": -3.2, "upper_mark_eV": -0.4}}, "shares_within_0.3_eV_of_the_valence_band_top_percent": {"O 2p": 83, "Pu 5f": 8, "Ba 5d": 1, "Y 4d": 1, "the rest": 7}, "shares_within_0.3_eV_of_the_conduction_band_bottom_percent": {"Pu 5f": 77, "O 2p": 18, "Y 4d": 2, "Ba 5d": 1, "the rest": 2}, "shares_of_the_highest_filled_state_percent": {"O 2p": 87, "Pu 5f": 9, "the rest": 5}, "shares_of_the_lowest_empty_state_percent": {"Pu 5f": 80, "O 2p": 14, "Y 4d": 2, "Ba 5d": 2, "the rest": 2}, "other_spins_edge_below_the_valence_band_top_eV": 0.08, "other_spins_edge_above_the_conduction_band_bottom_eV": 0.22, "top_and_bottom_have_opposite_spins": false}, "ground_state": {"method": "r²SCAN+U", "program": "dft", "energy_above_hull_meV_per_atom": 89, "magnetic_order": "ferromagnetic", "kind_of_order_is_decided_in_this_method": false}, "notes_on_the_results": {"notes": ["The highest energy at which Ba 5p holds most of the states is −10.06 eV, and the next band begins 6.55 eV above that.", "The remaining notes are on the crystal's structure and ground state.", "The ground state's moments on plutonium are the spins alone, without the orbital moments that spin–orbit coupling brings. The real moments on plutonium, and their order, may be quite different, or they may vanish.", "The magnetic order is undecided, since the lowest states are too close to rank with confidence.", "The gap depends on the order: in r²SCAN+U and on the same k-points, another state, with opposed spins and no net moment, has a gap that is 0.06 eV wider.", "The electrons with a U may settle in several states, and this is the lowest that a search found in this cell."]}, "run_times": {"this_property": ["r²SCAN+U single point with density of states, 2 runs (18 atoms, 75 k-points, 605-point k-mesh for the density of states, spin-polarised): 60 to 72 s each on 16 vCPUs (Intel Xeon).", "Of these, the runs added for the analysis of the shells (methods run: r²SCAN+U) used 19 vCPU-minutes.", "Of these, the runs added for the analysis of the band edges (methods run: r²SCAN+U) used 16 vCPU-minutes.", "A calculation may also rest on runs that weren't added for it."]}}